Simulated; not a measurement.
{"formula": "Cu2HgSnS4", "space_group": "I-42m", "property": "point defect", "of": {"defect": "Gd on Hg's site"}, "method": {"name": "r²SCAN supercell at one k-point, searched from several starting structures in PBEsol, corrected for its size, and set against HSE06's band edges, with the 4f electrons of Gd held in the core, as many as Gd³⁺ has, but put in the valence for a final correction to the energy", "program": "VASP 6.6.1, with our DFT code for the band edges and the permittivity, and pydefect 0.10.1 for the correction", "known_error": "This sort of defect wasn't checked systematically, but donors' levels deeper than 0.1 eV were 0.4 eV from measured ones on average, and anion vacancies' 0.6 eV; any level at which the 4f shell of Gd gains or loses an electron is missing, and so is any charge that needs one; formation energies were 0.5 eV off for Schottky and Frenkel pairs, nearly all in halides, and a like calculation of neutral oxygen vacancies was 0.8 eV off; those tests had no host whose gap r²SCAN closes. The correction for Gd's 4f electrons hasn't been checked against measurement."}, "notes": ["Charges from +1 to −1 were calculated, in a supercell of 48 atoms whose images lie 10.4 Å apart. There, at one mean-value k-point, away from Γ, VASP relaxed eight defect structures with PBEsol, and then, with r²SCAN, the best at each charge that the defect held. A relaxation stops, often at its first step in the second functional, once it is predicted to gain under 4 meV more in the first or 8 meV in the second, and that gain is counted. One that runs out of steps may have up to 50 meV left. The size correction (after Kumagai and Oba) uses a static permittivity of 18.3 to 18.4 by axis, from our DFT code's perturbation theory with r²SCAN. That functional gives this crystal next to no gap, so the permittivity is a rough one, from a coarse k-mesh that avoids the points of high symmetry.", "The remaining notes are on the crystal's structure and ground state.", "r²SCAN puts Cu's and Ag's filled d levels too high, so such a compound's gap is typically 0.6 to 1.1 eV too narrow, and can close."], "caution": "Some of these results are doubtful; see the notes after them.", "structure": {"cell": {"a": 5.587, "c": 10.934}, "sites": [["Cu", "4d", 0, 0.5, 0.25], ["Hg", "2a", 0, 0, 0], ["Sn", "2b", 0, 0, 0.5], ["S", "8i", 0.2399, 0.2399, 0.3588]], "relaxed_in": "r²SCAN", "starting_structure": "a calculated one from the Materials Project"}, "values": {"host_band_gap_eV": 0.69, "stable_charges": [1, 0], "further_charges_may_be_stable": true, "transition_levels": [{"charges": "+1/0", "above_valence_band_eV": 0.69, "below_conduction_band_eV": 0.0, "kind": "shallow donor"}], "formation_energy_with_fermi_level_at_valence_band_top_eV": {"+1": 0.72, "0": 1.41}, "formation_energy_with_fermi_level_in_mid_gap_eV": 1.07, "growth_for_these_energies": {"favours_the_defect": "most", "chemical_potentials_from_elements_at_0_K_eV": {"Gd": -5.2, "Hg": 0.0}, "in_equilibrium_with": ["the phases into which the crystal would decompose, in its place", "elemental Hg", "solid SnS₂ from the Materials Project", "solid Cu₃SnS₄ from Alexandria", "solid Gd₃CuSnS₇ from the Materials Project"]}}, "ground_state": {"method": "r²SCAN", "program": "our DFT code", "energy_above_hull_meV_per_atom": 6, "magnetic_order": "none"}, "notes_on_the_results": {"notes": ["Aligned by the mean electrostatic potential, HSE06's valence-band top lies 0.58 eV below r²SCAN's, and its conduction-band bottom 0.11 eV above r²SCAN's, whose gap is 0.00 eV with the supercell's settings. Since its bands meet or nearly do, r²SCAN's edges needn't be the same states as HSE06's, so whatever rests on them is rough. Spin–orbit coupling is left out, and may narrow that gap by up to a few tenths of an eV. Unless it is said below, a deep level stays put while those edges move, so its depth changes by that edge's shift.", "The level (+1/0) is shallow: no deeper state of its electron was found by a search that began in PBEsol, and a hydrogen-like model with a calculated band mass of 0.088 free-electron masses binds it by under 0.01 eV.", "At a charge of +1, it has 4 S at 2.63 Å, where Hg had 4 S at 2.57 Å.", "These energies put the crystal 6 meV per atom above its competing phases of other formulas, which is within the functional's error, so it is taken as level with them, which narrows the chemical potentials' range or fixes them.", "The 4f electrons of Gd are held in the core, so any band edge, level or trapping that they would bring is left out. But the competing phases have those electrons in the valence. So VASP repeated the finished supercell that way at a charge of +1, with the atoms held and seven more unpaired electrons, and likewise the ferromagnetic metal. That moved the formation energy by +0.19 eV at +1, which the energies here include. The change at +1 is taken to hold at charges of 0 and −1 too, where Gd's own state is much the same. At a charge of −1 each of the search's usual starting structures that settled in PBEsol left the extra electrons in its conduction band, which lies too low, or just below it, in an orbital that reaches far from the defect. In the perfect supercell, the best of nine other k-points puts the lowest empty level 0.33 eV higher than the usual one does. So three distorted starting structures were relaxed again at that k-point, whose total energies can't be set against the usual one's. The lowest structure that kept those electrons localised was relaxed in r²SCAN at the usual k-point, and kept them there too. Their orbital's largest share, 17%, is on one S. In that structure the added Gd and one Sn have closed up from 3.96 to 3.13 Å apart, and have 5% and 13% of the orbital.", "With the Fermi level at the valence-band top, the formation energy is 3.25 eV at a charge of −1. By these runs that charge is never stable, and in a larger cell the defect may not keep it.", "A DX centre isn't ruled out, since the search tried only a few distorted starting structures at a charge of −1. With so narrow a gap in r²SCAN the bands are far from parabolic, so the band mass is rough, and so is a shallow level's depth. Only the nearest neighbours are listed, so longer bonds may be left out."]}, "run_times": {"this_property": ["Our DFT code, r²SCAN single point (8 atoms, 75 k-points): 6 s on 4 vCPUs (AMD EPYC).", "Our DFT code, HSE06 single point with band energies, 2 runs (8 atoms, 5×5×5 k-mesh): 45 s (bands at 1 k-point) and 64 s (bands at 3 k-points) on 16 vCPUs (AMD EPYC).", "Our DFT code, HSE06 single point (8 atoms, 5×5×5 k-mesh): 38 s on 16 vCPUs (AMD EPYC).", "Our DFT code, r²SCAN single point with band energies (8 atoms, 147 k-points, bands at 4 k-points): 13 s on 4 vCPUs (Intel Xeon).", "Our DFT code, r²SCAN DFPT permittivity and Born charges with their ground state (8 atoms, 75 k-points): 9.5 min on 4 vCPUs (AMD EPYC).", "Our DFT code, r²SCAN DFPT Γ-point phonons with their ground state (8 atoms, 75 k-points): 7.8 min on 16 vCPUs (AMD EPYC).", "pydefect, finite-size charge corrections, 9 runs: 2 to 4 s each on 4 vCPUs, summing to 25 s.", "Its runs, timed or not, include those on the perfect crystal, and any on an element, but not those behind its hull of competing phases."]}}